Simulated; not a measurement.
{"formula": "Fe2ZrGe", "space_group": "Fm-3m", "property": "optical response and colour of a metal", "method": {"name": "r²SCAN", "program": "dft", "known_error": "In our tests on 21 metals, its reflectance near 633 nm missed the measured one by 4 percentage points in the median, but by 19 to 28 in copper, TiN and AuAl₂, and in an earlier test by 38 in VN."}, "notes": ["The spectrum is that of independent particles, without local fields or spin–orbit coupling. The free electrons' damping isn't calculated, but taken as 0.1 eV. The transitions between bands are smeared by 0.1 eV, and their lifetimes, which would smooth peaks and dips, are left out.", "A reflectance is a flat surface's at normal incidence, and the colour is that of its mirror reflection in daylight. They and ε are means over polarisations. The film is free-standing and has that mean ε, and the sunlight is AM1.5G. The sphere is far smaller than the wavelength, and a value for a range is a mean over photon energy. The dip is the lowest clear local minimum from 390 to 750 nm, and its place is only rough.", "These are the figures of the magnetic order that is given, and can change much with that order. The plasma energy and colour can be far off if the moments are false. Its magnetic order, with its orbitals, has less symmetry than the structure, and so adds to any difference between polarisations. Domains, or warmth, would average that part out.", "The lowest plasmon is taken as the first energy at which ε₁ rises through zero with an ε₂ under 2, or under 5 if that zero is sharp. The strongest peak of energy loss can lie far higher. Over 8 eV ε₁ often grazes zero, so the plasmon can be many eV wide, and another zero could have counted. Its energy hasn't been tested against measurement.", "The remaining notes are on the crystal's structure and ground state.", "r²SCAN can give a metal moments that are too large, or that the real one lacks, and can choose the wrong order."], "caution": "The crystal's structure or ground state is in some doubt; see the notes after the results.", "values": {"unscreened_plasma_energy_of_free_electrons_eV": 2.66, "polarisation_of_plasmon_and_onset": "in the direction in which the crystal conducts best", "lowest_plasmon_eV": 19.06, "interband_onset_eV": null, "reflectance_percent": {"450 nm": 43, "550 nm": 42, "633 nm": 47, "650 nm": 47}, "permittivity_at_633_nm": {"ε1": 6.5, "ε2": 16}, "dip_in_reflectance": {"wavelength_nm": 510, "reflectance_percent": 40}, "interband_ε2": {"0.5 eV": 44, "0.75 eV": 31, "1 eV": 34, "1.25 eV": 26, "1.5 eV": 20, "2 eV": 16, "3 eV": 19, "5 eV": 12}, "colour_CIELAB": {"L*": 71, "a*": 5, "b*": 0, "C*": 5}, "sunlight_absorbed_by_an_opaque_piece_percent": 49, "daylight_through_a_10_nm_film_percent": 31, "width_of_hyperbolic_range_eV": null, "absorption_of_a_small_sphere_in_water_um2_per_um3": {"400 to 700 nm": 11, "700 to 1350 nm": 5.1}, "mean_interband_ε2_from_800_to_2500_nm": 30}, "structure": {"cell": {"a": 6.095}, "sites": [["Fe", "8c", 0.25, 0.25, 0.25], ["Zr", "4a", 0, 0, 0], ["Ge", "4b", 0.5, 0.5, 0.5]], "relaxed_in": "r²SCAN", "starting_structure": "a calculated one from the Alexandria database"}, "ground_state": {"method": "r²SCAN", "program": "dft", "energy_above_hull_meV_per_atom": 348, "magnetic_order": "antiferromagnetic"}, "notes_on_the_results": {"notes": ["The free electrons' plasma energy is 2.66 eV (3.0 along b, 3.0 along a and 1.7 along c). The plasmon is given for light polarised in the direction in which the crystal conducts best. That polarisation's ε₁ first rises through zero at 0.74 eV, but with an ε₂ of 38 that is too damped to count as a plasmon. The lowest zero that is sharp, or has little loss, is the plasmon at 19.06 eV.", "Up to 8 eV, the mean ε₂ of the transitions between bands has local peaks of 23 at 3.2 eV and 11 at 6.8 eV. For light polarised in the direction in which the crystal conducts best, the ε₂ of the transitions between bands is already over 1 at 0.3 eV, the lowest energy that is looked at, so no onset is given. A clear window, in which it stays under 1 just above the plasmon, is looked for only where the plasmon lies under 5 eV.", "Between 0.5 and 5 eV, a small sphere of it in water absorbs with its most prominent peak at 2.24 eV, where its cross-section for each volume is 12 μm² per μm³ and ε is 3.8 + 12i for the polarisation that absorbs most. By 5 eV that cross-section has risen further, to 43. The sphere's plasmon needs ε₁ near −3.5 and a small ε₂.", "From 3.25 eV to 4.11 eV, ε₁ is negative for one polarisation and positive for another, and that is the widest of several such stretches. But to count as hyperbolic it has to be larger in size than ε₂ in both, and no such range is 0.05 eV wide. Within that stretch it comes nearest at 3.48 eV, where ε is −4.6 + 23i along c and 9.1 + 16i along b.", "The order of its spins splits polarisations that the structure makes alike, so its contrast between polarisations and any hyperbolic range may owe something to that order, and aren't given as values.", "The remaining notes are on the crystal's structure and ground state.", "In its magnetic order, a distortion strains the crystal by up to 1.4%, which is averaged out in the structure that is given."]}, "run_times": {"this_property": ["r²SCAN single point with independent-particle optics (8 atoms, 768 k-points, 384-point k-mesh for the optics, 126 bands, k·p interpolation between the k-points, spin-polarised): 5.0 min on 4 vCPUs (Intel Xeon)."]}}